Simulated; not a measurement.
{"formula": "Ba6CuAg", "space_group": "P-31c", "property": "Bader charges", "method": {"name": "r²SCAN, with Bader's analysis of the density", "program": "our DFT code", "known_error": "In our tests on over 100 crystals, our DFT code's and VASP's mean charges of an element differed by 0.01 e in the median, and by about 0.3 e at most, in perchlorates, where our DFT code's match a calculation with all the electrons."}, "notes": ["A Bader charge is not an oxidation state: in a salt it's usually smaller, and in an alloy it also counts how the atoms share the space.", "Our own script averages the atoms' charges, and gives any maximum of the density on a bond between two like atoms of a non-metal or metalloid to those atoms.", "Electrons between the atoms, as in an electride, count as an atom's unless the density has a maximum there."], "caution": "The crystal's structure or ground state is in some doubt; see the notes after the results.", "values": {"mean_charges_e": {"Ba": 0.59, "Cu": -1.78, "Ag": -1.75}, "mean_basin_volumes_Å3": {"Ba": 54.1, "Cu": 50.9, "Ag": 56.0}}, "structure": {"cell": {"a": 8.027, "c": 15.465}, "sites": [["Ba", "12i", 0.0007, 0.3276, 0.6231], ["Cu", "2b", 0, 0, 0], ["Ag", "2c", "1/3", "2/3", 0.25]], "relaxed_in": "r²SCAN", "starting_structure": "a calculated one from the Alexandria database"}, "ground_state": {"method": "r²SCAN", "program": "our DFT code", "energy_above_hull_meV_per_atom": 48, "magnetic_order": "none", "kind_of_order_is_decided_in_this_method": false}, "notes_on_the_results": {"notes": ["The remaining notes are on the crystal's structure and ground state.", "A rougher run with a net moment of 2 μB held in the primitive cell lay 8.5 meV per atom lower, so a state with moments probably lies lower."]}, "run_times": {"this_property": ["Our DFT code, r²SCAN single point with Bader charges (16 atoms, 144 k-points): 29 s on 16 vCPUs (AMD EPYC)."]}}